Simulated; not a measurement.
{"formula": "C16H13FN2O6", "space_group": "P2_1", "property": "electric field gradients and quadrupole couplings", "method": {"name": "r²SCAN+rVV10", "program": "dft", "known_error": "In our tests on 74 crystals, 83 quadrupole couplings of various elements lay typically 10% from the measured ones, and within 25% four times in five, though small ones can be far off."}, "notes": ["The gradients are for atoms at rest. Vzz is the tensor's principal value of largest size. A coupling is the size of eQVzz/h, for the isotope's tabulated quadrupole moment Q (Stone, IAEA, INDC(NDS)-0833, 2021). A site's number counts its element's sites in the structure's order.", "Our tests had no ²H, and no ¹⁴N in a molecule. Where water or a CH₃, NH₃ or NH₄ group turns, a measured coupling is an average, and can be far smaller.", "The remaining notes are on the crystal's structure and ground state.", "In a crystal of molecules, the gap in r²SCAN+rVV10 was typically 35 to 45% narrower than by G₀W₀ in our tests."], "caution": "Some of these results are doubtful; see the notes after them.", "structure": {"cell": {"a": 7.194, "b": 5.486, "c": 18.371, "beta": 103.42}, "sites": [["C", "2a", -0.0212, 0, 0.137], ["C", "2a", -0.0196, 0.2031, 0.0917], ["C", "2a", 0.107, 0.6692, 0.4119], ["C", "2a", 0.1265, 0.8312, 0.1471], ["C", "2a", 0.1282, 0.2341, 0.0551], ["C", "2a", 0.1837, 0.6577, 0.3465], ["C", "2a", 0.2076, 0.643, 0.6859], ["C", "2a", 0.2813, 0.5184, 0.6287], ["C", "2a", 0.2766, 0.865, 0.1115], ["C", "2a", 0.2753, 0.0652, 0.0644], ["C", "2a", 0.3118, 0.0319, 0.4492], ["C", "2a", 0.3172, 0.816, 0.3352], ["C", "2a", 0.3479, 0.845, 0.7156], ["C", "2a", 0.3927, 0.8833, 0.7988], ["C", "2a", 0.4628, 0.6517, 0.6247], ["C", "2a", 0.4415, 0.6959, 0.1231], ["H", "2a", 0.1351, 0.8352, 0.9167], ["H", "2a", 0.0576, 0.6572, 0.6855], ["H", "2a", 0.1395, 0.4694, 0.8367], ["H", "2a", 0.1126, 0.9035, 0.5014], ["H", "2a", 0.1246, 0.6708, 0.1811], ["H", "2a", 0.1278, 0.3897, 0.0188], ["H", "2a", 0.1996, 0.4239, 0.58], ["H", "2a", 0.2685, 0.9576, 0.8157], ["H", "2a", 0.2922, 0.0134, 0.6868], ["H", "2a", 0.3797, 0.8071, 0.287], ["H", "2a", 0.3896, 0.0875, 0.0355], ["H", "2a", 0.4376, 0.7139, 0.8291], ["H", "2a", 0.4341, 0.7788, 0.5776], ["O", "2a", 0.0099, 0.0242, 0.5734], ["O", "2a", 0.293, 0.4058, 0.7005], ["O", "2a", 0.3666, 0.1932, 0.4949], ["O", "2a", 0.4418, 0.1892, 0.915], ["O", "2a", 0.4514, 0.5532, 0.1837], ["O", "2a", 0.4803, 0.2737, 0.306], ["N", "2a", 0.1743, 0.8658, 0.4574], ["N", "2a", 0.3811, -0.0013, 0.3855], ["F", "2a", 0.1158, 0.4826, 0.2968]], "relaxed_in": "r²SCAN+rVV10", "starting_structure": "a measured one from the Crystallography Open Database"}, "values": {"sites": {"C1": {"Vzz_1e21_V_per_m2": 2.96, "asymmetry": 0.14}, "C2": {"Vzz_1e21_V_per_m2": 3.41, "asymmetry": 0.08}, "C3": {"Vzz_1e21_V_per_m2": 2.85, "asymmetry": 0.86}, "C4": {"Vzz_1e21_V_per_m2": 3.25, "asymmetry": 0.12}, "C5": {"Vzz_1e21_V_per_m2": 3.18, "asymmetry": 0.02}, "C6": {"Vzz_1e21_V_per_m2": 4.37, "asymmetry": 0.32}, "C7": {"Vzz_1e21_V_per_m2": 3.75, "asymmetry": 0.24}, "C8": {"Vzz_1e21_V_per_m2": 3.83, "asymmetry": 0.2}, "C9": {"Vzz_1e21_V_per_m2": 2.06, "asymmetry": 0.86}, "C10": {"Vzz_1e21_V_per_m2": 3.53, "asymmetry": 0.15}, "C11": {"Vzz_1e21_V_per_m2": 1.99, "asymmetry": 0.95}, "C12": {"Vzz_1e21_V_per_m2": -3.26, "asymmetry": 0.49}, "C13": {"Vzz_1e21_V_per_m2": 4.0, "asymmetry": 0.28}, "C14": {"Vzz_1e21_V_per_m2": 4.53, "asymmetry": 0.21}, "C15": {"Vzz_1e21_V_per_m2": -3.66, "asymmetry": 0.7}, "C16": {"Vzz_1e21_V_per_m2": -3.55, "asymmetry": 0.83}, "H1": {"Vzz_1e21_V_per_m2": 2.81, "asymmetry": 0.05, "isotope": "2H", "quadrupole_coupling_size_MHz": 0.194, "highest_NQR_line_MHz": 0.148}, "H2": {"Vzz_1e21_V_per_m2": 2.86, "asymmetry": 0.07, "isotope": "2H", "quadrupole_coupling_size_MHz": 0.198, "highest_NQR_line_MHz": 0.151}, "H3": {"Vzz_1e21_V_per_m2": 2.9, "asymmetry": 0.07, "isotope": "2H", "quadrupole_coupling_size_MHz": 0.2, "highest_NQR_line_MHz": 0.154}, "H4": {"Vzz_1e21_V_per_m2": 2.78, "asymmetry": 0.17, "isotope": "2H", "quadrupole_coupling_size_MHz": 0.192, "highest_NQR_line_MHz": 0.152}, "H5": {"Vzz_1e21_V_per_m2": 2.86, "asymmetry": 0.04, "isotope": "2H", "quadrupole_coupling_size_MHz": 0.198, "highest_NQR_line_MHz": 0.15}, "H6": {"Vzz_1e21_V_per_m2": 2.86, "asymmetry": 0.05, "isotope": "2H", "quadrupole_coupling_size_MHz": 0.197, "highest_NQR_line_MHz": 0.15}, "H7": {"Vzz_1e21_V_per_m2": 2.82, "asymmetry": 0.08, "isotope": "2H", "quadrupole_coupling_size_MHz": 0.195, "highest_NQR_line_MHz": 0.15}, "H8": {"Vzz_1e21_V_per_m2": 2.67, "asymmetry": 0.06, "isotope": "2H", "quadrupole_coupling_size_MHz": 0.185, "highest_NQR_line_MHz": 0.142}, "H9": {"Vzz_1e21_V_per_m2": 2.56, "asymmetry": 0.07, "isotope": "2H", "quadrupole_coupling_size_MHz": 0.177, "highest_NQR_line_MHz": 0.136}, "H10": {"Vzz_1e21_V_per_m2": 2.7, "asymmetry": 0.08, "isotope": "2H", "quadrupole_coupling_size_MHz": 0.187, "highest_NQR_line_MHz": 0.144}, "H11": {"Vzz_1e21_V_per_m2": 2.78, "asymmetry": 0.04, "isotope": "2H", "quadrupole_coupling_size_MHz": 0.192, "highest_NQR_line_MHz": 0.146}, "H12": {"Vzz_1e21_V_per_m2": 2.67, "asymmetry": 0.08, "isotope": "2H", "quadrupole_coupling_size_MHz": 0.185, "highest_NQR_line_MHz": 0.142}, "H13": {"Vzz_1e21_V_per_m2": 2.54, "asymmetry": 0.03, "isotope": "2H", "quadrupole_coupling_size_MHz": 0.176, "highest_NQR_line_MHz": 0.133}, "O1": {"Vzz_1e21_V_per_m2": -14.3, "asymmetry": 0.45, "isotope": "17O", "quadrupole_coupling_size_MHz": 8.82, "highest_NQR_line_MHz": 2.55}, "O2": {"Vzz_1e21_V_per_m2": -20.7, "asymmetry": 0.26, "isotope": "17O", "quadrupole_coupling_size_MHz": 12.8, "highest_NQR_line_MHz": 3.8}, "O3": {"Vzz_1e21_V_per_m2": -13.3, "asymmetry": 0.52, "isotope": "17O", "quadrupole_coupling_size_MHz": 8.22, "highest_NQR_line_MHz": 2.35}, "O4": {"Vzz_1e21_V_per_m2": -14.7, "asymmetry": 0.01, "isotope": "17O", "quadrupole_coupling_size_MHz": 9.08, "highest_NQR_line_MHz": 2.72}, "O5": {"Vzz_1e21_V_per_m2": 16.1, "asymmetry": 0.4, "isotope": "17O", "quadrupole_coupling_size_MHz": 9.95, "highest_NQR_line_MHz": 2.9}, "O6": {"Vzz_1e21_V_per_m2": -19.3, "asymmetry": 0.85, "isotope": "17O", "quadrupole_coupling_size_MHz": 11.9, "highest_NQR_line_MHz": 3.23}, "N1": {"Vzz_1e21_V_per_m2": -6.06, "asymmetry": 0.49, "Vzz_axis": "at 90° to the line to its nearest atom, an H", "isotope": "14N", "quadrupole_coupling_size_MHz": 3.0, "highest_NQR_line_MHz": 2.62}, "N2": {"Vzz_1e21_V_per_m2": -7.81, "asymmetry": 0.08, "Vzz_axis": "at 88° to its shortest bond (to C)", "isotope": "14N", "quadrupole_coupling_size_MHz": 3.86, "highest_NQR_line_MHz": 2.97}, "F": {"Vzz_1e21_V_per_m2": 28.9, "asymmetry": 0.11}}}, "ground_state": {"method": "r²SCAN+rVV10", "program": "dft", "energy_above_hull_meV_per_atom": 296, "magnetic_order": "none"}, "notes_on_the_results": {"notes": ["By Löwdin's projections, N1's p orbital along the axis of Vzz holds 1.56 electrons, and the two across it 1.25 each on average; N2's p orbital along the axis of Vzz holds 1.54 electrons, and the two across it 1.18 each on average. These counts move charge from anions to cations, so they compare only between sites with like neighbours, and to about 0.03 electron. In our tests such counts followed large changes of a gradient, but not always those of about 10%.", "Where the asymmetry is near 1, Vzz's sign and axis say little.", "The remaining notes are on the crystal's structure and ground state.", "The crystal's relaxation moved far from the starting structure.", "Its volume ends 8% smaller than in the measured structure from which it began. The calculation leaves out thermal and zero-point expansion."]}, "run_times": {"this_property": ["r²SCAN+rVV10 single point with electric field gradients (76 atoms, 60 k-points): 35 s on 16 vCPUs (AMD EPYC).", "r²SCAN+rVV10 single point (76 atoms, 60 k-points): 54 s on 16 vCPUs (AMD EPYC).", "Together these used 24 vCPU-minutes."]}}